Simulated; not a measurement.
{"formula": "V4Cr2Ga3N3", "space_group": "C2/c", "property": "plasma frequency and Fermi velocity", "method": {"name": "r²SCAN", "program": "The DFT code and BoltzTraP2 26.3.1", "known_error": "In our tests on 28 metals, its plasma frequencies missed the measured ones by 13% in the median and were mostly too high, most of all in the magnets Fe and FeSn, at 1.7 and 2.6 times the measured."}, "notes": ["BoltzTraP2 interpolated the bands from 1587 irreducible k-points. The sums over the Fermi surface are at 300 K, without spin–orbit coupling. The plasma frequency is Drude's, unscreened. All electrons are taken to have one mean free path λ, which isn't calculated. Correlations that make electrons heavier are left out.", "These are the figures of the magnetic order that is given, and can change much with that order.", "The remaining notes are on the crystal's structure and ground state.", "r²SCAN can give a metal moments that are too large, or that the real one lacks, and can choose the wrong order."], "values": {"plasma_frequency_eV": 2.14, "rms_fermi_velocity_1e5_m_per_s": 1.85, "resistivity_times_mean_free_path_1e-16_ohm_m2": 21.7, "lowest_plasma_frequency_eV": 1.57, "highest_plasma_frequency_eV": 2.42, "resistivity_times_mean_free_path_along_best_axis_1e-16_ohm_m2": 18.3, "resistivity_times_mean_free_path_along_worst_axis_1e-16_ohm_m2": 32.4, "spin_polarisation_of_current_percent": -18}, "structure": {"cell": {"a": 8.72, "b": 5.021, "c": 13.114, "beta": 102.83}, "sites": [["V", "8f", 0.1108, 0.0856, 0.0833], ["V", "8f", 0.2235, 0.0827, 0.4165], ["Cr", "8f", 0.0529, 0.4161, 0.9077], ["Ga", "4e", 0, 0.9235, 0.25], ["Ga", "8f", 0.1696, 0.4135, 0.2497], ["N", "4c", 0.25, 0.25, 0], ["N", "8f", 0.0827, 0.2522, 0.4999]], "relaxed_in": "r²SCAN", "starting_structure": "a calculated one from the Open Quantum Materials Database"}, "ground_state": {"method": "r²SCAN", "program": "dft", "energy_above_hull_meV_per_atom": 57, "magnetic_order": "ferrimagnetic"}, "notes_on_the_results": {"notes": ["The plasma frequency is 2.42 eV at 3° from a, 2.34 along b and 1.57 at 3° from the normal to the ab plane, with a root mean square of 2.14.", "The resistivity times λ is 18.3 × 10⁻¹⁶ Ω m² at 4° from a, 19.0 along b and 32.4 at 4° from the normal to the ab plane, with a harmonic mean of 21.7.", "The mean plasma frequency is 1.38 eV for the majority spin and 1.64 eV for the minority spin, which add in squares. In these sums the two spins have 0.22 and 0.37 states per eV and atom, with root-mean-square velocities of 1.94 and 1.79 × 10⁵ m/s. With one relaxation time, the current's spin polarisation is 18%, in favour of the minority spin."]}, "run_times": {"this_property": ["r²SCAN single point with band energies, 11 runs (24 atoms, 300 k-points, spin-polarised): from 42 s (bands at 82 k-points) to 4.7 min (bands at 397 k-points) on 16 vCPUs, summing to 31 min.", "BoltzTraP2, band interpolation and Boltzmann transport, 4 runs (24 atoms, 25 bands): from 5 s (82 irreducible k-points) to 16 s (1,587 irreducible k-points) on 4 vCPUs (AMD EPYC), summing to 33 s.", "Together these used 8.3 vCPU-hours."]}}